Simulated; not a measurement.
{"formula": "Mg3GeTe4", "space_group": "I-42m", "property": "band gap", "method": {"name": "HSE06, without phonons or spin–orbit coupling, but for the values that name the coupling", "program": "dft", "known_error": "In our tests on 150 semiconductors to which it gave 1 to 4 eV, HSE06 missed the measured gap by 0.3 eV on average, and was up to about 1 eV too narrow in ionic ones."}, "notes": ["HSE06's band edges were sought on its k-mesh, at points where the ground state's bands lie at or near their edges, and where its own levels pointed to a narrower gap. So a place that symmetry doesn't fix is usually taken from those bands, and is only rough.", "The change that spin–orbit coupling makes to the gap is from HSE06 made self-consistent with it.", "Coordinates of k are in the reciprocal axes of the conventional cell."], "values": {"band_gap_eV": 1.54, "gap_type": "indirect", "valence_top_at": "zone-boundary point k = (0.5, 0, 0.5)", "conduction_bottom_at": "Γ", "least_direct_gap_eV": 2.21, "least_direct_gap_at": "near k = (0, 0, 0.33)", "band_gap_with_spin_orbit_eV": 1.52, "least_direct_gap_with_spin_orbit_eV": 2.17}, "structure": {"cell": {"a": 6.502, "c": 13.019}, "sites": [["Mg", "2a", 0, 0, 0], ["Mg", "4d", 0, 0.5, 0.25], ["Ge", "2b", 0, 0, 0.5], ["Te", "8i", 0.2424, 0.2424, 0.1282]], "relaxed_in": "r²SCAN+rVV10", "starting_structure": "a calculated one from the Alexandria database"}, "ground_state": {"method": "r²SCAN+rVV10", "program": "dft", "energy_above_hull_meV_per_atom": 115, "band_gap_eV": 1.21, "band_gap_with_spin_orbit_eV": 1.2, "magnetic_order": "none"}, "run_times": {"this_property": ["HSE06 single point with band energies, 2 runs (8 atoms): 15 s (16 k-points, bands at 2 k-points) and 22 s (75 k-points, bands at 7 k-points) on 16 vCPUs (AMD EPYC).", "HSE06+SOC single point with band energies (8 atoms, 16 k-points, bands at 2 k-points): 56 s on 16 vCPUs (AMD EPYC).", "Together these used 25 vCPU-minutes."]}}